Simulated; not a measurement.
{"formula": "KLi2AcBi2", "space_group": "P-3m1", "property": "orbital make-up of the electronic states", "method": {"name": "r²SCAN+rVV10, with Löwdin's projections of the states", "program": "our DFT code", "known_error": "In our tests on 61 crystals, our DFT code and VASP agreed within 0.05 eV on a centre and 1 point on a share nine times in ten, but another choice of orbitals often changes a share by 10 to 60% of itself, and typically moves a centre by 0.1 eV, or by 0.3 for an early metal's d and 0.7 for a metal's p."}, "notes": ["Our DFT code projects the states on free atoms' orbitals, made orthogonal by Löwdin's method, and our own script averages over energy, so counts and shares are approximate.", "A shell's centre is the mean energy of the middle 80% of its filled states, over all its element's atoms, and its marks are the means around their 10% and 90% points. Its count includes its share of the bonds, so a formally empty shell has one too.", "Energies are from the valence-band top, and states are counted down to −12 eV, or −17 for K 3p, Ac 6d, Bi 6s and Bi 6p. A shell may have gaps between its marks, so its centre is a mean and needn't be a level. Weight in a distant band can pull a mark far out, and the centre too.", "The shares of the highest filled and the lowest empty state are means over any states that are degenerate with them. Those within 0.3 eV can differ, since a flatter band nearby can outweigh that state.", "The rest of the states lies in shells that aren't named, such as most elements' outer s, or in no orbital, as between the atoms. Most metals' empty p shells aren't projected on, so their neighbours' counts and shares take in part of that weight.", "The d shell of Ac is wide enough to take in part of the neighbours' states, so its weight in the filled states can be too high.", "The f shell of Ac is empty in the free atom, so its count is mixed in from other states, and its weight in the filled states depends much on the projection.", "These states are calculated without spin–orbit coupling, which would split Bi 6p, and could mix or swap the make-up of the band edges.", "The remaining notes are on the crystal's structure and ground state.", "Without spin–orbit coupling, the gap in r²SCAN+rVV10 of a compound of Pb, Bi or Po can be far wider than the real one, as it is in PbTe and Bi₂Te₃.", "With spin–orbit coupling a gap in r²SCAN+rVV10 is usually too narrow, so it needn't be nearer the real one than the gap without."], "values": {"filled_shells": {"K 3p": {"electrons_per_atom": 6.0, "centre_eV": -14.6, "lower_mark_eV": -14.6, "upper_mark_eV": -14.6}, "Ac 6d": {"electrons_per_atom": 2.0, "centre_eV": null, "lower_mark_eV": null, "upper_mark_eV": -0.9}, "Ac 5f": {"electrons_per_atom": 0.4, "centre_eV": -2.01, "lower_mark_eV": -9.4, "upper_mark_eV": -0.4}, "Bi 6s": {"electrons_per_atom": 1.6, "centre_eV": -9.92, "lower_mark_eV": -10.1, "upper_mark_eV": -9.6}, "Bi 6p": {"electrons_per_atom": 4.3, "centre_eV": -1.38, "lower_mark_eV": -2.5, "upper_mark_eV": -0.6}}, "shares_within_0.3_eV_of_the_valence_band_top_percent": {"Bi 6p": 84, "Ac 5f": 8, "Ac 6d": 4, "the rest": 5}, "shares_within_0.3_eV_of_the_conduction_band_bottom_percent": {"Ac 6d": 71, "Bi 6p": 11, "Ac 5f": 2, "Bi 6s": 1, "the rest": 15}, "shares_of_the_highest_filled_state_percent": {"Bi 6p": 86, "Ac 5f": 12, "the rest": 3}, "shares_of_the_lowest_empty_state_percent": {"Ac 6d": 78, "Bi 6p": 9, "the rest": 13}}, "structure": {"cell": {"a": 4.893, "c": 9.051}, "sites": [["K", "1a", 0, 0, 0], ["Li", "2d", "1/3", "2/3", 0.237], ["Ac", "1b", 0, 0, 0.5], ["Bi", "2d", "1/3", "2/3", 0.7263]], "relaxed_in": "r²SCAN+rVV10", "starting_structure": "a calculated one from the Alexandria database"}, "ground_state": {"method": "r²SCAN+rVV10", "program": "our DFT code", "energy_above_hull_meV_per_atom": 0, "magnetic_order": "none"}, "notes_on_the_results": {"notes": ["Part of Ac 6d lies far down, among the s bands, which pull its lower mark down to −8.4 eV, and can pull its centre too, which comes out at −2.09 eV, so neither is given as a value.", "The highest energy at which K 3p holds most of the states is −14.56 eV, and the next band begins 4.15 eV above that."]}, "run_times": {"this_property": ["Our DFT code, r²SCAN+rVV10 single point with density of states (6 atoms, 196 k-points, 1,014-point k-mesh for the density of states): 22 s on 16 vCPUs (Intel Xeon)."]}}